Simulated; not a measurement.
{"material": "amorphous SiO₂/largely crystalline HfO₂ with an oxide layer of 50% Ge and 50% La, at 3.6×10¹⁴ cations/cm²", "family": "thinner and thicker dipole layers between amorphous silica and largely crystalline hafnia", "design": {"dopant": "La", "codopant": "Ge", "share": 50, "cations": 4}, "added_cations_1e14_per_cm2": {"Ge": 1.81, "La": 1.81}, "method": "Learned potentials made this structure. NEP89 quenched the two films, and PET-MAD relaxed them, and then, with every mass set to 25 u, melted the middle of the stack at 5000 K, held it at 3200 K for 4.5 ps, cooled it to 1400 K in 9 ps and then to 100 K, and relaxed it. r²SCAN at 500 eV (PAW, Γ point, dipole correction) then relaxed it for up to 12 steps, towards 0.12 eV/Å. Atoms tagged 0 stayed where the potentials put them, and those tagged 2 moved as one body. The undoped stacks' and crystalline oxides' values were calculated beforehand in the DFT code, with the same PAW files. A threshold shift is the vacuum step of a blank, which is the same stack with a layer of HfO₂, less this stack's. The blank's layer has as many cations as this one. What HSE06 adds to the blank is taken from a blank with eight. No cell was tested for whether bonds still join the silica to the hafnia.", "check_against_measurements": "At this dose the method failed its check. With La, Al and Y, mean shifts from the blank were 0.165 V off, where predicting no shift gives 0.166, though the three came out in the measured order. From the stack with no layer, which wasn't the check's zero, they were 0.05 V off. The measured values were interpolated or scaled from other doses, and the other elements and quantities are unchecked at this one. No measured shift was compared for Ge. Measured with La alone, in other stacks: −55 mV for each 10¹⁴/cm² (Suarez-Segovia et al., IEEE Electron Device Letters), and −0.35 V from a cap of unknown dose (Sato et al., VLSI Symposium 2008).", "limits": "There is no silicon channel, gate metal or fixed charge, and the layer was put at the interface by hand. The potentials have no explicit long-range electrostatics. PET-MAD's energies favour large dipoles more than r²SCAN's do, so it probably exaggerates differences between layers. The slab's free faces can set its gap. The melt's height is fixed by an assumed volume for each oxide, which the added thickness mostly repeats.", "note": "This is one small glass. Its step scatters from glass to glass by 0.6 to 1.2 V, depending on the layer, so only the mean of many is a prediction. A state's shares are as the DFT code divides it among the atoms, and another division would give other shares.", "zero_of_the_shifts": "The blank only adds HfO₂ to HfO₂, which should shift nothing, yet its vacuum step lies 0.21 ± 0.05 V from that of the stack with no layer, for an unknown cause. So the zero of these shifts is unsure by about that much, and those from the blank were mostly more negative than the measured ones.", "threshold_shift_of_all_cells_V": {"mean": -0.225, "standard_error": 0.069, "cells": 127, "mean_from_the_stack_with_no_layer": -0.007}, "r2SCAN": {"vacuum_step_hafnia_less_silica_eV": -1.893, "slab_gap_eV": 3.959, "highest_filled_state_shares": {"O": 0.94, "Si": 0.04, "Hf": 0.0, "La": 0.02, "Ge": 0.0}, "lowest_empty_state_shares": {"O": 0.4, "Si": 0.0, "Hf": 0.6, "La": 0.0, "Ge": 0.0}, "threshold_shift_V": 0.278, "largest_force_left_eV_per_angstrom": 0.119, "dopants": {"Ge": {"effective_coordination_number": 3.95, "oxygen_bond_angstrom": 1.75, "share_of_its_oxygens_on_Si": 0.38, "share_of_its_oxygens_on_Hf": 0.5}, "La": {"effective_coordination_number": 4.12, "oxygen_bond_angstrom": 2.371, "share_of_its_oxygens_on_Si": 0.44, "share_of_its_oxygens_on_Hf": 0.78}}, "Si_O_Si_bridges": 40, "oxygens_on_one_Si": 18, "O_O_bonds": 0}, "structure_from_the_learned_potentials": {"cell_angstrom": [10.5, 10.5, 28.0], "elements": "O O Si O O O O Si O O O Si O O O Si O Si Si O O O O O O O Si O Si Si O O O Si O O Si O Si O Si O O O O Si O O Si O Si O O O O Si O O Si O O Si Si O O Si Si O Si Si O O O O Hf O O O O O O O O O Hf Hf O Hf Hf O O Hf O Hf O O O Hf O Hf Hf O O O O O O Hf Hf O O O Hf Hf O O Hf O Hf O O Hf O O O Hf O O O O Hf Hf O Hf O O O Hf O O O O Hf Hf O La Ge O O La O Ge O O O", "tags": "10001001100001100100101100100110101011111001100111110011100001001111001122121112221222121112211211212121222122111212121122221221111222112111212111111111111", "positions_angstrom": [[6.438, 9.134, 10.021], [10.329, 9.98, 5.579], [3.38, 1.358, 6.282], [6.757, 5.049, 8.476], [0.679, 9.19, 10.093], [6.169, 8.656, 5.779], [4.841, 9.188, 7.961], [3.563, 8.786, 11.679], [3.197, 3.345, 15.321], [3.032, 5.545, 5.354], [8.821, 7.913, 5.655], [7.364, 7.682, 6.322], [7.902, 3.769, 6.507], [8.388, 7.856, 10.833], [3.438, 1.97, 10.575], [0.332, 0.782, 6.398], [10.494, 8.426, 7.687], [4.304, 2.056, 9.225], [10.331, 9.633, 8.777], [9.469, 2.91, 8.503], [9.143, 4.268, 10.835], [4.723, 3.605, 9.103], [5.152, 5.813, 10.539], [5.497, 0.956, 9.342], [10.488, 4.592, 6.799], [1.016, 7.548, 5.388], [10.195, 3.54, 9.82], [3.54, 8.05, 6.016], [9.413, 3.357, 6.943], [4.071, 5.877, 11.746], [9.941, 2.285, 13.371], [0.295, 0.471, 8.001], [0.316, 2.306, 10.709], [10.304, 8.426, 6.057], [3.185, 7.208, 11.52], [1.853, 0.997, 5.962], [0.716, 9.313, 11.69], [6.595, 3.706, 10.794], [4.886, 7.652, 14.03], [8.637, 4.482, 17.035], [9.904, 1.65, 11.888], [9.912, 2.078, 6.075], [6.963, 6.157, 6.019], [4.794, 8.73, 12.765], [0.834, 4.577, 9.283], [3.625, 4.202, 6.12], [1.872, 6.428, 7.52], [2.241, 9.588, 12.133], [7.827, 8.481, 9.472], [3.948, 9.523, 10.327], [5.836, 4.591, 9.709], [2.124, 2.092, 12.891], [3.558, 1.579, 7.889], [3.666, 2.724, 5.431], [9.976, 1.963, 18.359], [5.194, 9.86, 9.367], [1.127, 9.516, 17.21], [4.324, 0.111, 5.815], [2.386, 6.914, 6.036], [5.187, 4.408, 6.488], [7.48, 7.823, 7.922], [7.938, 3.459, 11.611], [4.714, 9.126, 6.36], [2.556, 3.998, 7.344], [7.71, 3.794, 13.171], [9.88, 3.42, 17.421], [6.13, 3.342, 17.401], [6.283, 8.04, 14.745], [6.7, 4.818, 6.865], [1.29, 4.928, 7.755], [1.847, 1.568, 16.853], [8.772, 9.788, 9.11], [6.405, 5.676, 22.582], [1.155, 8.43, 20.821], [4.828, 4.133, 14.684], [1.147, 5.702, 20.63], [0.951, 4.124, 17.241], [2.901, 9.76, 19.0], [3.53, 7.56, 14.853], [4.659, 8.432, 20.809], [4.658, 0.456, 20.624], [6.406, 0.426, 22.577], [4.815, 3.018, 13.087], [2.903, 5.677, 22.575], [9.908, 9.55, 21.119], [8.153, 1.712, 22.214], [4.842, 2.295, 17.582], [8.154, 6.961, 22.211], [1.218, 0.564, 18.515], [7.704, 0.685, 14.086], [3.106, 4.599, 11.786], [4.655, 1.714, 22.208], [4.654, 3.18, 20.819], [8.257, 0.684, 18.528], [6.38, 4.461, 18.711], [9.905, 8.114, 22.646], [6.346, 9.968, 18.891], [4.645, 6.012, 18.425], [6.403, 8.117, 22.633], [4.454, 0.494, 18.534], [4.655, 6.966, 22.203], [6.442, 7.07, 18.768], [6.403, 2.867, 22.642], [9.718, 2.538, 15.959], [1.151, 3.177, 20.818], [9.902, 5.672, 22.582], [8.161, 8.426, 20.821], [9.791, 8.586, 17.076], [9.9, 4.296, 21.111], [9.902, 2.865, 22.639], [6.45, 3.327, 15.689], [9.872, 4.485, 19.044], [8.226, 5.892, 18.408], [2.902, 4.298, 21.111], [8.121, 9.886, 17.018], [2.908, 8.116, 22.632], [2.919, 8.464, 16.582], [9.908, 0.424, 22.59], [2.936, 3.178, 17.396], [8.078, 7.321, 16.91], [2.902, 2.866, 22.638], [2.908, 9.549, 21.107], [8.161, 0.451, 20.633], [4.656, 5.701, 20.626], [2.628, 6.976, 18.061], [1.153, 1.713, 22.21], [2.91, 0.425, 22.575], [8.349, 1.866, 11.427], [2.862, 1.819, 18.991], [7.264, 2.213, 17.853], [8.208, 2.462, 14.611], [6.405, 4.298, 21.113], [8.152, 3.173, 20.818], [1.152, 6.963, 22.21], [9.872, 9.856, 18.959], [9.609, 9.059, 14.972], [8.152, 5.701, 20.629], [1.117, 5.743, 18.543], [4.502, 9.848, 16.865], [0.85, 7.343, 15.885], [1.15, 0.454, 20.629], [4.766, 7.394, 17.008], [6.412, 9.549, 21.108], [6.422, 8.501, 17.222], [4.85, 6.043, 13.285], [7.959, 9.161, 13.174], [3.372, 2.858, 12.069], [10.05, 7.02, 18.442], [10.208, 0.048, 12.117], [1.227, 1.371, 14.715], [2.96, 4.604, 18.953], [0.688, 8.398, 14.482], [0.233, 8.131, 12.741], [4.774, 4.639, 16.896], [1.949, 9.566, 14.8]]}, "structure_after_r2SCAN": {"cell_angstrom": [10.5, 10.5, 28.0], "elements": "O O Si O O O O Si O O O Si O O O Si O Si Si O O O O O O O Si O Si Si O O O Si O O Si O Si O Si O O O O Si O O Si O Si O O O O Si O O Si O O Si Si O O Si Si O Si Si O O O O Hf O O O O O O O O O Hf Hf O Hf Hf O O Hf O Hf O O O Hf O Hf Hf O O O O O O Hf Hf O O O Hf Hf O O Hf O Hf O O Hf O O O Hf O O O O Hf Hf O Hf O O O Hf O O O O Hf Hf O La Ge O O La O Ge O O O", "tags": "10001001100001100100101100100110101011111001100111110011100001001111001122121112221222121112211211212121222122111212121122221221111222112111212111111111111", "positions_angstrom": [[6.459, 9.142, 10.023], [10.329, 9.98, 5.579], [3.38, 1.358, 6.282], [6.757, 5.049, 8.476], [0.729, 9.157, 10.036], [6.169, 8.656, 5.779], [4.841, 9.188, 7.961], [3.553, 8.711, 11.689], [3.139, 3.006, 15.226], [3.032, 5.545, 5.354], [8.821, 7.913, 5.655], [7.364, 7.682, 6.322], [7.902, 3.769, 6.507], [8.338, 7.77, 10.793], [3.349, 1.915, 10.488], [0.332, 0.782, 6.398], [10.494, 8.426, 7.687], [4.304, 2.053, 9.212], [10.331, 9.633, 8.777], [9.469, 2.91, 8.503], [9.168, 4.21, 10.869], [4.723, 3.605, 9.103], [5.125, 5.798, 10.502], [5.494, 0.951, 9.354], [10.488, 4.592, 6.799], [1.016, 7.548, 5.388], [10.208, 3.51, 9.821], [3.54, 8.05, 6.016], [9.413, 3.357, 6.943], [4.016, 5.794, 11.684], [9.87, 2.14, 13.293], [0.295, 0.471, 8.001], [0.303, 2.223, 10.65], [10.304, 8.426, 6.057], [3.147, 7.145, 11.486], [1.853, 0.997, 5.962], [0.732, 9.22, 11.63], [6.607, 3.698, 10.775], [4.771, 7.419, 14.009], [8.48, 3.972, 16.814], [9.869, 1.542, 11.797], [9.912, 2.078, 6.075], [6.963, 6.157, 6.019], [4.745, 8.589, 12.821], [0.84, 4.558, 9.283], [3.625, 4.202, 6.12], [1.872, 6.428, 7.52], [2.237, 9.543, 12.125], [7.819, 8.458, 9.446], [3.997, 9.482, 10.374], [5.842, 4.58, 9.702], [1.998, 2.04, 12.795], [3.558, 1.579, 7.889], [3.666, 2.724, 5.431], [9.824, 1.482, 18.227], [5.198, 9.855, 9.374], [0.924, 9.08, 17.056], [4.324, 0.111, 5.815], [2.386, 6.914, 6.036], [5.187, 4.408, 6.488], [7.48, 7.823, 7.922], [7.935, 3.384, 11.587], [4.714, 9.126, 6.36], [2.556, 3.998, 7.344], [7.659, 3.646, 13.153], [9.74, 2.94, 17.282], [6.021, 2.908, 17.253], [6.133, 7.763, 14.804], [6.7, 4.818, 6.865], [1.29, 4.928, 7.755], [1.681, 1.135, 16.678], [8.783, 9.765, 9.151], [6.249, 5.176, 22.376], [0.999, 7.93, 20.616], [4.743, 3.858, 14.607], [0.991, 5.203, 20.425], [0.8, 3.662, 17.071], [2.778, 9.275, 18.757], [3.407, 7.233, 14.788], [4.503, 7.932, 20.604], [4.501, -0.043, 20.419], [6.249, -0.074, 22.372], [4.731, 2.864, 12.944], [2.746, 5.178, 22.37], [9.752, 9.05, 20.914], [7.997, 1.213, 22.009], [4.689, 1.944, 17.47], [7.998, 6.462, 22.006], [1.038, 0.119, 18.33], [7.638, 0.467, 13.895], [3.039, 4.53, 11.693], [4.499, 1.215, 22.003], [4.498, 2.681, 20.614], [8.096, 0.186, 18.334], [6.288, 3.952, 18.588], [9.749, 7.615, 22.441], [6.192, 9.503, 18.675], [4.47, 5.622, 18.274], [6.247, 7.618, 22.428], [4.322, 0.066, 18.315], [4.499, 6.467, 21.998], [6.329, 6.557, 18.545], [6.247, 2.368, 22.438], [9.637, 2.033, 15.846], [0.995, 2.678, 20.613], [9.746, 5.173, 22.376], [8.005, 7.927, 20.616], [9.635, 8.09, 16.868], [9.744, 3.797, 20.906], [9.745, 2.366, 22.434], [6.296, 2.909, 15.544], [9.699, 3.978, 18.835], [8.066, 5.397, 18.201], [2.745, 3.798, 20.906], [7.993, 9.412, 16.812], [2.752, 7.617, 22.427], [2.746, 8.151, 16.506], [9.752, -0.075, 22.385], [2.764, 2.718, 17.242], [7.949, 6.822, 16.697], [2.746, 2.367, 22.433], [2.752, 9.05, 20.902], [8.004, -0.048, 20.428], [4.5, 5.202, 20.421], [2.43, 6.521, 17.889], [0.997, 1.214, 22.005], [2.753, -0.074, 22.37], [8.328, 1.795, 11.314], [2.701, 1.342, 18.821], [7.113, 1.719, 17.652], [8.135, 2.213, 14.515], [6.249, 3.799, 20.908], [7.995, 2.674, 20.614], [0.996, 6.464, 22.005], [9.694, 9.361, 18.78], [9.45, 8.637, 14.763], [7.996, 5.202, 20.424], [0.964, 5.285, 18.35], [4.284, 9.572, 16.6], [0.669, 6.93, 15.676], [0.994, -0.045, 20.424], [4.547, 7.145, 17.013], [6.255, 9.05, 20.903], [6.328, 8.036, 16.981], [4.816, 5.887, 13.197], [7.856, 8.946, 12.961], [3.257, 2.784, 11.978], [9.887, 6.522, 18.245], [10.201, -0.063, 12.057], [1.141, 1.034, 14.507], [2.811, 4.148, 18.765], [0.566, 8.04, 14.316], [0.254, 7.945, 12.542], [4.754, 4.349, 16.746], [1.798, 9.21, 14.699]]}, "run_times": ["melt and quench of 2 cells with the learned potential PET-MAD, 64 runs (155 atoms): 2,180 to 5,433 s each on 4 vCPUs (AMD EPYC, Intel Xeon).", "r²SCAN relaxation, 128 runs (155 atoms): 104 to 811 s each on 16 vCPUs (AMD EPYC, Intel Xeon).", "HSE06 single point, 4 runs (155 atoms): 494 to 588 s each on 16 vCPUs (AMD EPYC)."]}